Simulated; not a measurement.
{"formula": "Pr3AlN", "space_group": "Pm-3m", "property": "surface energy and work function", "of": {"face": "(1 1 1)", "terminations": ["N, with Pr3Al at 1.45 Å beneath it as cut", "Pr3Al, with N at 1.45 Å beneath it as cut"]}, "method": {"name": "r²SCAN+rVV10 on a slab", "program": "our DFT code", "known_error": "In our r²SCAN tests, work functions were 0.2 eV too low on average and up to 0.7 (37 faces of 16 crystals), and five elements' mean surface energies within 21% of measurement; compounds' are untested."}, "notes": ["The surface stress is rough: in our test on one face of a metal, it went from 0.8 to 1.9 N/m with the mesh and the thickness.", "The cut breaks 13.7 Pr–Al (3.56 Å), 13.7 Pr–Pr (3.56 Å) and 6.9 Pr–N (2.51 Å) bonds per nm², for the two new faces together.", "The slab's two sides differ, so its energy and stress are their means, and any pair of numbers is in the order of the terminations.", "The slab is bare and stoichiometric. A learned potential (PET-OMat) chose its cut and starting positions, from which r²SCAN+rVV10 relaxed it, with its middle held. A reconstruction may have been missed, and no other thickness was tried.", "The remaining notes are on the crystal's structure and ground state.", "Pr is calculated as trivalent, with its 4f electrons held in the core, so their moment and levels are left out. Its PAW file is pslibrary's, regenerated with an added f projector that was set by agreement with VASP."], "structure": {"cell": {"a": 5.028}, "sites": [["Pr", "3c", 0, 0.5, 0.5], ["Al", "1a", 0, 0, 0], ["N", "1b", 0.5, 0.5, 0.5]], "relaxed_in": "r²SCAN+rVV10", "starting_structure": "a calculated one from the Materials Project", "slab": {"atoms": 25, "thickness_A": 14.5, "surface_cell": {"a": 7.11, "b": 7.11, "gamma": 60.0}}}, "values": {"mean_surface_energy_J_per_m2": 1.49, "work_function_eV": [3.76, 3.3], "mean_tensile_surface_stress_averaged_over_directions_N_per_m": 0.7, "outer_atoms_move_out_from_slab_middle_A": [{"N": -0.55}, {"Al": -0.2, "Pr": 0.02}]}, "ground_state": {"method": "r²SCAN+rVV10", "program": "our DFT code", "energy_above_hull_meV_per_atom": 0, "magnetic_order_without_4f_moments": "none"}, "notes_on_the_results": {"notes": ["Another cut of this face gives 1.44 J/m²."]}, "run_times": {"this_property": ["The learned potential PET-OMat, first guess at the structure, which DFT may not use (5 atoms): 7 s on 4 vCPUs (AMD EPYC).", "The learned potential PET-OMat, screening and relaxations of candidate slabs, 3 runs (at most 112 atoms): from 33 s (1 face) to 1.7 min (7 faces) on 16 vCPUs (Intel Xeon), summing to 3.2 min.", "Our DFT code, r²SCAN+rVV10 relaxation in a fixed cell, 4 runs (cell with vacuum): from 18 s (15 atoms, 64 k-points, 5 steps) to 95 s (50 atoms, 18 k-points, 8 steps) on 16 vCPUs (AMD EPYC), summing to 3.4 min.", "Our DFT code, r²SCAN+rVV10 single point, 5 runs: from 20 s (15 atoms, 121 k-points, cell with vacuum) to 72 s (50 atoms, 40 k-points, cell with vacuum) on 16 vCPUs, summing to 3.4 min.", "Our DFT code, r²SCAN+rVV10 single point, 3 runs (5 atoms): from 14 s (1,573 k-points) to 33 s (1,672 k-points) on 4 vCPUs (AMD EPYC), summing to 75 s.", "Together these used 2.8 vCPU-hours.", "These runs were for 4 cuts of its faces together."]}}